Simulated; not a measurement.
{"material": "amorphous SiO₂/largely crystalline HfO₂ with an oxide layer of 50% Ca and 50% Y", "family": "dipole layers between amorphous silica and largely crystalline hafnia", "design": {"dopant": "Ca", "codopant": "Y", "share": 50}, "added_cations_1e14_per_cm2": {"Ca": 3.63, "Y": 3.63}, "method": "Learned potentials made this structure. NEP89 quenched the two films, and PET-MAD relaxed them, and then, with every mass set to 25 u, melted the middle of the stack at 5000 K, held it at 3200 K for 4.5 ps, cooled it to 1400 K in 9 ps and then to 100 K, and relaxed it. r²SCAN at 500 eV (PAW, Γ point, dipole correction) then relaxed it for up to 12 steps, towards 0.12 eV/Å. Atoms tagged 0 stayed where the potentials put them, and those tagged 2 moved as one body. The undoped stacks' and crystalline oxides' values were calculated beforehand in the DFT code, with the same PAW files. A threshold shift is the vacuum step of a blank, which is the same stack with a layer of HfO₂, less this stack's.", "check_against_measurements": "This method missed its check: for six elements, differences between mean shifts were 0.32 V off, where 0.25 was allowed and predicting no change gives 0.44. That supports a large change's direction, and not its size. The other quantities are unchecked. No measured shift was compared for Ca. Measured with Y alone, in other stacks: −0.14 V for 0.1 nm of its oxide, and −0.22 V for 0.7 nm (Zheng et al., IEEE Transactions on Electron Devices, 2022).", "limits": "There is no silicon channel, gate metal or fixed charge, and the layer was put at the interface by hand. The potentials have no explicit long-range electrostatics. PET-MAD's energies favour large dipoles more than r²SCAN's do, so it probably exaggerates differences between layers. The slab's free faces can set its gap. The melt's height is fixed by an assumed volume for each oxide, which the added thickness mostly repeats.", "note": "This is one small glass. Its step scatters from glass to glass by 0.6 to 1.2 V, depending on the layer, so only the mean of many is a prediction. A state's shares are as the DFT code divides it among the atoms, and another division would give other shares.", "zero_of_the_shifts": "The blank only adds HfO₂ to HfO₂, which should shift nothing, yet its vacuum step lies 0.26 ± 0.05 V from that of the stack with no layer, for an unknown cause. So the zero of these shifts is unsure by about that much, and those from the blank were mostly more negative than the measured ones.", "threshold_shift_of_all_cells_V": {"mean": -0.735, "standard_error": 0.08, "cells": 128, "mean_from_the_stack_with_no_layer": -0.47}, "r2SCAN": {"vacuum_step_hafnia_less_silica_eV": 0.984, "slab_gap_eV": 3.238, "highest_filled_state_shares": {"Si": 0.0, "O": 0.93, "Hf": 0.04, "Ca": 0.03, "Y": 0.0}, "lowest_empty_state_shares": {"Si": 0.27, "O": 0.7, "Hf": 0.0, "Ca": 0.01, "Y": 0.02}, "threshold_shift_V": -3.066, "largest_force_left_eV_per_angstrom": 0.047, "dopants": {"Ca": {"effective_coordination_number": 4.47, "oxygen_bond_angstrom": 2.33, "share_of_its_oxygens_on_Si": 0.4, "share_of_its_oxygens_on_Hf": 0.73}, "Y": {"effective_coordination_number": 5.16, "oxygen_bond_angstrom": 2.238, "share_of_its_oxygens_on_Si": 0.5, "share_of_its_oxygens_on_Hf": 0.5}}, "Si_O_Si_bridges": 42, "oxygens_on_one_Si": 12, "O_O_bonds": 0}, "structure_from_the_learned_potentials": {"cell_angstrom": [10.5, 10.5, 29.0], "elements": "Si Si Si O O Si O Si O O O O O Si O Si O Si O O O Si O O Si O O O O O Si Si Si O Si Si O Si O O O O Si O Si O O O O O Si Si O O O Si Si O O O Si O O Si O O O O O O O O Hf O O O Hf O O O O O O O O O O O Hf Hf O O O O Hf O Hf Hf Hf Hf Hf O O O O Hf O Hf O Hf Hf O O O O Hf O O Hf O Hf Hf Hf O O Hf Hf O Hf Hf O O O O Hf O O O O O O O O O O Ca O O O Y Y Ca Y Ca O O O Y Ca O O O", "tags": "100000100111101010100010000011111100110000011010001111111110111101101000122212212212222111111221112121211212122211211122211221112212212111221221111111111111111111", "positions_angstrom": [[4.36, 6.454, 12.01], [4.351, 6.326, 8.863], [2.448, 8.462, 8.014], [2.838, 4.144, 6.174], [7.627, 9.33, 5.316], [5.653, 1.527, 7.764], [5.141, 0.835, 9.14], [7.677, 0.293, 6.011], [6.146, 0.677, 6.444], [0.51, 6.199, 10.106], [6.069, 6.445, 11.967], [3.96, 6.314, 10.419], [3.755, 7.903, 12.49], [7.079, 5.138, 6.117], [5.691, 1.047, 16.139], [1.261, 4.443, 6.424], [2.05, 3.973, 10.378], [0.442, 7.311, 6.365], [3.925, 10.02, 10.981], [1.574, 8.473, 6.631], [0.241, 3.421, 5.623], [9.214, 2.897, 5.939], [8.774, 5.644, 12.326], [8.537, 1.519, 5.28], [8.112, 7.9, 5.946], [5.745, 7.101, 8.705], [7.882, 7.853, 7.567], [10.353, 6.924, 7.816], [4.389, 2.811, 11.215], [7.463, 9.588, 11.273], [0.105, 7.573, 9.325], [8.992, 9.989, 10.74], [7.414, 5.82, 11.407], [9.937, 3.938, 10.373], [7.291, 6.694, 8.557], [4.309, 4.074, 6.853], [5.438, 9.715, 13.106], [6.949, 10.157, 12.749], [3.362, 9.729, 8.362], [4.557, 2.524, 7.165], [8.149, 4.062, 5.555], [8.451, 0.153, 7.429], [8.473, 1.536, 8.297], [9.523, 8.668, 9.89], [3.641, 0.233, 9.587], [7.405, 5.312, 7.708], [1.447, 8.469, 9.273], [3.285, 7.091, 7.929], [7.002, 2.208, 8.367], [9.685, 7.836, 5.512], [3.95, 9.494, 12.524], [9.082, 4.072, 11.76], [7.916, 6.487, 10.012], [3.871, 5.332, 12.974], [2.648, 1.484, 9.745], [2.802, 2.648, 10.937], [2.274, 1.369, 13.709], [8.709, 0.935, 9.802], [9.872, 10.45, 11.957], [4.376, 4.826, 8.287], [5.086, 6.549, 16.29], [7.426, 4.125, 11.151], [0.855, 1.231, 14.501], [0.755, 4.634, 9.669], [0.984, 4.418, 8.044], [2.062, 2.092, 12.258], [3.035, 2.38, 14.717], [9.368, 2.627, 7.537], [9.384, 3.04, 12.877], [7.318, 6.586, 5.382], [1.026, 5.926, 5.786], [5.529, 4.662, 5.927], [1.424, 9.862, 19.58], [3.878, 6.327, 21.897], [6.366, 1.08, 23.656], [3.879, 9.826, 21.899], [6.72, 2.867, 19.625], [6.408, 6.327, 21.7], [1.161, 6.323, 21.721], [5.276, 4.595, 19.986], [6.365, 4.578, 23.654], [3.566, 1.073, 23.717], [5.35, 1.124, 19.964], [8.806, 8.074, 23.72], [1.12, 4.573, 23.677], [6.366, 8.083, 23.65], [9.135, 2.82, 21.905], [0.178, 2.617, 18.042], [6.717, 9.776, 19.557], [3.951, 8.165, 18.406], [5.286, 8.023, 20.057], [0.055, 4.51, 20.037], [5.421, 6.365, 17.972], [6.408, 9.834, 21.696], [2.417, 6.324, 23.3], [0.067, 9.864, 18.052], [1.515, 6.348, 19.708], [9.445, 4.614, 18.337], [10.253, 1.072, 22.2], [9.284, 0.961, 18.206], [7.658, 9.825, 23.284], [2.788, 9.75, 17.987], [1.162, 9.825, 21.719], [5.553, 3.057, 17.928], [2.597, 4.505, 19.803], [2.417, 2.822, 23.3], [2.821, 6.334, 18.082], [10.25, 4.571, 22.202], [7.825, 8.023, 19.671], [7.658, 6.324, 23.287], [2.417, 9.824, 23.301], [9.135, 9.822, 21.903], [0.031, 8.126, 20.033], [2.576, 1.117, 19.703], [6.41, 2.823, 21.697], [1.492, 2.753, 19.621], [4.106, 7.842, 16.315], [7.836, 1.056, 19.636], [7.658, 2.821, 23.286], [3.566, 8.074, 23.716], [4.997, 4.576, 22.181], [4.012, 4.583, 18.282], [6.773, 6.299, 19.561], [1.162, 2.818, 21.718], [3.881, 2.825, 21.901], [9.351, 8.083, 18.128], [7.033, 2.452, 16.343], [8.14, 2.965, 18.023], [4.996, 8.078, 22.178], [4.998, 1.076, 22.18], [9.721, 7.68, 16.208], [1.121, 8.075, 23.677], [8.804, 4.571, 23.718], [2.559, 8.105, 19.929], [10.251, 8.074, 22.202], [7.87, 4.598, 19.872], [0.011, 1.059, 20.048], [7.839, 9.822, 14.028], [1.122, 1.076, 23.677], [8.808, 1.07, 23.719], [0.188, 6.357, 18.245], [9.136, 6.324, 21.908], [3.564, 4.576, 23.715], [8.829, 1.435, 16.086], [2.779, 2.999, 17.703], [8.363, 5.915, 15.416], [2.936, 10.384, 13.413], [5.415, 9.614, 18.059], [4.282, 5.125, 16.143], [6.342, 2.201, 10.801], [4.196, 1.042, 18.005], [4.723, 3.862, 14.302], [1.148, 2.868, 16.095], [6.477, 9.385, 15.91], [10.392, 4.644, 16.259], [8.033, 9.756, 17.829], [6.402, 6.947, 15.492], [9.304, 1.042, 13.796], [1.207, 6.651, 16.281], [6.918, 3.867, 15.069], [7.012, 1.287, 12.558], [8.159, 6.153, 17.885]]}, "structure_after_r2SCAN": {"cell_angstrom": [10.5, 10.5, 29.0], "elements": "Si Si Si O O Si O Si O O O O O Si O Si O Si O O O Si O O Si O O O O O Si Si Si O Si Si O Si O O O O Si O Si O O O O O Si Si O O O Si Si O O O Si O O Si O O O O O O O O Hf O O O Hf O O O O O O O O O O O Hf Hf O O O O Hf O Hf Hf Hf Hf Hf O O O O Hf O Hf O Hf Hf O O O O Hf O O Hf O Hf Hf Hf O O Hf Hf O Hf Hf O O O O Hf O O O O O O O O O O Ca O O O Y Y Ca Y Ca O O O Y Ca O O O", "tags": "100000100111101010100010000011111100110000011010001111111110111101101000122212212212222111111221112121211212122211211122211221112212212111221221111111111111111111", "positions_angstrom": [[4.394, 6.341, 11.981], [4.351, 6.326, 8.863], [2.448, 8.462, 8.014], [2.838, 4.144, 6.174], [7.627, 9.33, 5.316], [5.653, 1.527, 7.764], [5.191, 0.777, 9.116], [7.677, 0.293, 6.011], [6.146, 0.677, 6.444], [0.556, 6.178, 10.101], [6.094, 6.353, 11.897], [3.944, 6.291, 10.4], [3.804, 7.781, 12.493], [7.079, 5.138, 6.117], [5.964, 0.971, 15.851], [1.261, 4.443, 6.424], [2.088, 3.93, 10.352], [0.442, 7.311, 6.365], [4.028, 9.911, 10.944], [1.574, 8.473, 6.631], [0.241, 3.421, 5.623], [9.214, 2.897, 5.939], [8.828, 5.584, 12.291], [8.537, 1.519, 5.28], [8.112, 7.9, 5.946], [5.745, 7.101, 8.705], [7.882, 7.853, 7.567], [10.353, 6.924, 7.816], [4.472, 2.79, 11.11], [7.532, 9.606, 11.176], [0.129, 7.545, 9.325], [9.063, 9.976, 10.674], [7.462, 5.753, 11.382], [9.964, 3.918, 10.317], [7.291, 6.694, 8.557], [4.309, 4.074, 6.853], [5.581, 9.54, 13.028], [7.051, 10.105, 12.687], [3.362, 9.729, 8.362], [4.557, 2.524, 7.165], [8.149, 4.062, 5.555], [8.451, 0.153, 7.429], [8.473, 1.536, 8.297], [9.531, 8.64, 9.818], [3.703, 0.186, 9.598], [7.405, 5.312, 7.708], [1.466, 8.446, 9.279], [3.285, 7.091, 7.929], [7.002, 2.208, 8.367], [9.685, 7.836, 5.512], [4.077, 9.359, 12.489], [9.138, 4.015, 11.727], [7.944, 6.456, 9.994], [3.928, 5.153, 12.864], [2.721, 1.444, 9.708], [2.879, 2.615, 10.886], [2.462, 1.258, 13.618], [8.747, 0.953, 9.783], [10.023, 10.407, 11.826], [4.376, 4.826, 8.287], [5.402, 6.451, 16.023], [7.486, 4.065, 11.111], [1.062, 1.152, 14.423], [0.793, 4.611, 9.667], [0.984, 4.418, 8.044], [2.174, 1.987, 12.181], [3.307, 2.254, 14.547], [9.368, 2.627, 7.537], [9.501, 2.954, 12.788], [7.318, 6.586, 5.382], [1.026, 5.926, 5.786], [5.529, 4.662, 5.927], [1.768, 9.776, 19.317], [4.256, 6.238, 21.637], [6.743, 0.992, 23.396], [4.256, 9.738, 21.638], [7.051, 2.775, 19.379], [6.786, 6.238, 21.439], [1.539, 6.234, 21.46], [5.637, 4.522, 19.715], [6.742, 4.489, 23.393], [3.944, 0.984, 23.457], [5.699, 1.041, 19.695], [9.183, 7.986, 23.459], [1.498, 4.485, 23.416], [6.743, 7.994, 23.389], [9.513, 2.731, 21.644], [0.475, 2.558, 17.797], [7.051, 9.687, 19.31], [4.285, 8.077, 18.153], [5.644, 7.924, 19.782], [0.416, 4.422, 19.78], [5.752, 6.284, 17.693], [6.785, 9.745, 21.435], [2.795, 6.235, 23.04], [0.388, 9.78, 17.798], [1.854, 6.268, 19.447], [9.751, 4.524, 18.126], [10.63, 0.983, 21.939], [9.601, 0.87, 17.978], [8.036, 9.736, 23.024], [3.109, 9.65, 17.716], [1.54, 9.736, 21.458], [5.858, 2.963, 17.677], [2.954, 4.428, 19.561], [2.795, 2.734, 23.039], [3.148, 6.25, 17.817], [10.628, 4.483, 21.942], [8.177, 7.931, 19.422], [8.036, 6.236, 23.026], [2.795, 9.735, 23.04], [9.512, 9.734, 21.642], [0.393, 8.036, 19.759], [2.916, 1.036, 19.428], [6.788, 2.734, 21.436], [1.831, 2.676, 19.37], [4.454, 7.766, 16.046], [8.178, 0.966, 19.403], [8.036, 2.732, 23.025], [3.943, 7.985, 23.456], [5.374, 4.488, 21.92], [4.343, 4.506, 18.046], [7.112, 6.214, 19.305], [1.54, 2.729, 21.457], [4.258, 2.736, 21.64], [9.687, 8.001, 17.903], [7.286, 2.372, 16.13], [8.447, 2.88, 17.783], [5.373, 7.989, 21.918], [5.376, 0.988, 21.919], [10.027, 7.606, 15.969], [1.499, 7.987, 23.416], [9.182, 4.482, 23.457], [2.914, 8.021, 19.67], [10.629, 7.986, 21.942], [8.225, 4.516, 19.632], [0.366, 0.978, 19.778], [8.038, 9.739, 13.868], [1.5, 0.987, 23.416], [9.186, 0.982, 23.458], [0.505, 6.259, 17.994], [9.513, 6.235, 21.647], [3.942, 4.487, 23.454], [9.059, 1.323, 15.877], [3.092, 2.938, 17.462], [8.684, 5.839, 15.229], [3.068, 10.259, 13.35], [5.731, 9.544, 17.815], [4.594, 5.031, 15.888], [6.418, 2.13, 10.787], [4.496, 0.954, 17.754], [4.985, 3.702, 14.135], [1.455, 2.868, 15.904], [6.745, 9.275, 15.756], [10.684, 4.591, 15.986], [8.35, 9.664, 17.591], [6.703, 6.824, 15.186], [9.516, 0.947, 13.729], [1.496, 6.594, 16.024], [7.191, 3.751, 14.819], [7.012, 1.235, 12.548], [8.467, 6.058, 17.629]]}, "run_times": ["melt and quench of 2 cells with the learned potential PET-MAD, 64 runs (162 atoms): 2,284 to 5,014 s each on 4 vCPUs (AMD EPYC, Intel Xeon).", "r²SCAN relaxation, 128 runs (162 atoms): 101 to 951 s each on 16 vCPUs (AMD EPYC, Intel Xeon).", "HSE06 single point, 4 runs (162 atoms): 421 to 576 s each on 16 vCPUs (AMD EPYC)."]}